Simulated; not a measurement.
{"title": "A matched pair for the selective deposition of Mo: MoCl₅, with aniline as the inhibitor, on oxidised Mo and on SiO₂", "precursor": "MoCl₅ [molybdenum pentachloride]", "inhibitor": "aniline", "co-reactant": "H₂ [hydrogen]", "series": ["Selective deposition: MoCl₅ [molybdenum pentachloride], after aniline, on two surfaces. The first is each member in turn, and the second is amorphous SiO₂ with 4.1 OH per nm²", "Selective deposition: MoCl₅ [molybdenum pentachloride], after each inhibitor, on two surfaces. The first is amorphous MoO₃ with 4.1 OH per nm² (a model of molybdenum's native oxide), and the second is amorphous SiO₂ with 4.1 OH per nm²"], "method": "Plane-wave PAW DFT, on periodic slabs. Learned potentials quenched any glass and proposed the poses and paths, and r²SCAN+rVV10 refined the lowest, so it gives the structures, bond lengths and charges. The other functionals' energies are single points on those structures, with hybrids only where the slab has a gap. A lower pose or path may exist, and only a few sorts of first reaction were searched. On a layer those were up to three sorts at what is left of the surface, and one attack on the inhibitor.", "known_errors": "Such calculations failed our test of whether they predict a measured selectivity. A kinetic rule, which we fixed beforehand, turned their energies into a call of growth on one surface, on the other, or with no selectivity. It was right for 22 of 50 published cases (44%), where always saying “no selectivity” is right for 25. Of the 25 selective cases it got 6 and had 3 backwards, and it called 9 of the other 25 selective. Where all the functionals agreed it was right for 19 of 38. On 24 further cases it got 11, as does that same guess. This tests the slabs, the energies and that rule together, and says nothing of any one energy's accuracy. The simpler comparisons of rates that are given here weren't tested themselves, and neither they nor the methods' agreement should be read as a forecast of whether or where a film grows. Each surface is one small, ideal patch, which is taken to stay as it is. A rate is that of the most reactive site that was found, however scarce, so a face with few such sites can seem as reactive as one with many. Steps, grain boundaries, dirt, later reactions, the precursor's decomposition in the gas and the growth of nuclei are left out, so a ratio of first steps' rates isn't a film's selectivity. This method's transition states missed our check against measurements: r²SCAN+rVV10 put 18 of 19, mostly of small molecules on silicon and metals, lower against the gas than experiments do, and was off by 0.38 eV on average (76% of their mean size, or 3.7 decades in a rate at 250 °C), and rev-vdW-DF2 by 0.30 eV (59%). A second check judged r²SCAN+rVV10's mean errors by pass marks that we fixed beforehand. Its measurements are mostly of small molecules, and its desorptions mostly of weakly bound ones, near 200 K. The 55 free-energy barriers to desorption from metals were 22% off, mostly too high, which passes, but is no better than guessing one value for all (rev-vdW-DF2 was 30% off, mostly too low, and misses). Without Au and Ag r²SCAN+rVV10's error is 32%, which would miss. The 31 on bare oxides and graphite were 18% off, which passes (rev-vdW-DF2 was 29% off, and misses). The 20 prefactors of desorption were 1.5 decades off, mostly too high, which only just passes, but is no better than guessing one value for all. The 16 free-energy barriers to a first reaction on metals were 26% off, mostly too low, which misses (rev-vdW-DF2 was 26% off, mostly too low, and misses). The 14 free-energy barriers to a layer's decomposition on metals were 51% off, mostly too high, which misses, and is no better than guessing one value for all (rev-vdW-DF2 was 50% off, and misses). The worst was four times too high, in a perfect layer that left its fragments no free site, and 3 more layers gave no value. The 10 chances that a precursor reacts at a collision were 4.2 decades off, too high in 8, which misses, and is no better than guessing one value for all (rev-vdW-DF2 was 4.0 decades off, too high in 8, and misses). About half of those references are our estimates from the dose that saturates a face, whereas the calculation is for its best site. The 12 chances that H₂ or CH₄ reacts at a collision with a metal were 1.6 decades off, too high in 12, which passes (rev-vdW-DF2 was 1.0 decades off, too high in 10, and passes). The 43 full layers' densities were 27% off, which misses. On metals the outcome was right for 42 of 43 molecules that react on heating, and 18 of 27 that leave whole, which misses. Another 5 of its slowest cases hadn't ended. No rate was checked for a precursor of Mo, Ru or Hf, on a native oxide, or for any precursor on a layer. The SiO₂ slab isn't in its lowest form. The values here count from the slab as it was prepared, unless they say otherwise.", "definitions": "Energies are electronic ones, in eV, with no zero-point term. A binding energy, a top and a reaction energy count from the surface and the molecule apart, and are negative where they lie lower. A reaction's top is its highest saddle, or what stands in for one, and its products may lie higher still. Its barrier is that top above the whole molecule's bound state, as it's given. No barrier was searched between that state and the gas or a path's start, so the desorption barrier is taken as the binding's size. A reaction's values are those of the site where its path was followed, and its product may lie lower at another. A table of the fastest reaction's rates takes each method's own fastest at each temperature. But on a layer each reaction's way in from the gas was followed too, and gives the top where it's the harder step. A layer's loss counts from the intact layer, with any co-reactant apart. It's that of one of the better-held molecules, so a weaker one may go sooner, and the last ones later. A method that has no value for it is given r²SCAN+rVV10's in the fates. Those and the uptakes are a freshly dosed layer's, before any co-reactant. A star marks what is bound to the surface, and ·H a molecule or ligand that has taken up a hydrogen.", "rates": {"about": "Rates are by transition-state theory, from each named method's energies on r²SCAN+rVV10's structures, with a value for each temperature. The spread is the range of the methods' logarithms. rev-vdW-DF2 and optB88-vdW are close kin, so their agreement shows little. Gases are ideal, with their translation, rigid rotation, symmetry number and spin. Calculated vibrations are r²SCAN+rVV10's harmonic ones, of the whole molecule and of the surface's light atoms that it engages. A small imaginary one counts as real, and any under 50 cm⁻¹ is raised to that. Vibrations from the clean face are r²SCAN+rVV10's harmonic ones for the same sort of state without the inhibitor, so they leave out any entropy that crowding takes. Estimated vibrations come from a rule of ours, which turns a gas's rigid motions into soft vibrations and is fitted to calculated ones, so their prefactors are only typical ones. On 919 calculated states, most of them outside that fit, it misses the free energy's thermal part by 12% on average (about 13-fold in a rate at 280 °C), and by far more with bulky ligands, so it's shifted to match a like calculated state where there is one. Every site is taken to cover 0.2 nm², to match the calculated one, to ignore its neighbours and to trap each molecule that strikes it while it's empty. Desorption follows from that by detailed balance. “At once” marks a constant over kT/h, about 10¹³ s⁻¹, where this theory fails and no spread is given. A reaction's rate is how fast an unreacted site is converted for good, if that were its only reaction. A product can fall back until its by-product leaves, or until a further step uses it up, which is assumed to take a second. Only the time that a site spends unreacted is counted, so a rate can exceed that step's. A reaction with no barrier, whose product lies below the bound molecule, is taken straight from the gas, with no wait as that molecule, so its rate is an upper limit. A layer's group that leaves as a molecule counts as lost only once it's in the gas. The rate includes the wait for a molecule, so it can't exceed the collisions, and methods that all reach that limit may still differ on the barrier. Tunnelling, other conformers and a weakly bound molecule's free gliding are left out, so the spread isn't the whole error. These are single steps on an ideal face, and not rates of growth.", "celsius": [250, 400, 550], "pressures_Pa": {"precursor": 10, "inhibitor": 100, "co-reactant": 100}}, "surfaces": {"oxidised Mo": {"is": "amorphous MoO₃ with 4.1 OH per nm² (a model of molybdenum's native oxide)", "note": "This is one patch of 1.5 nm² of one glass, whose sites differ from each other and from other patches'. It has a hollow about 5 Å deep. All of its Mo is Mo(VI), where a real native oxide has lower oxides and the metal beneath it, which can take or give electrons.", "slab's_band_edges_from_the_vacuum_eV": {"r²SCAN+rVV10": {"highest_filled": -8.36, "lowest_empty": -6.07}, "HSE06-D3(BJ)": {"highest_filled": -9.15, "lowest_empty": -5.84}}}, "SiO₂": {"is": "amorphous SiO₂ with 4.1 OH per nm²", "note": "This is one patch of 1.5 nm² of one glass, whose sites differ from each other and from other patches'. It has strained small rings, and hollows about 5 Å deep.", "slab's_band_edges_from_the_vacuum_eV": {"r²SCAN+rVV10": {"highest_filled": -8.15, "lowest_empty": -1.93}, "HSE06-D3(BJ)": {"highest_filled": -9.09, "lowest_empty": -1.75}}}}, "precursor_on_the_clean_surfaces": {"oxidised Mo": {"doubts": ["Some of these results are doubtful; see the notes after them."], "whole_molecule": {"held_by": "1 bond between its Mo and the face's O and 2 hydrogen bonds between its Cl and the face's H", "shortest_distances_Å": {"its Mo to the face's O": 2.08, "its Cl to the face's H": 2.13}, "its_most_stretched_bond": "Mo–Cl, by 7%", "bader_charge_of_the_bound_molecule_e": 0.04, "binding_energy_eV": {"r²SCAN+rVV10": -1.14, "rev-vdW-DF2": -1.0, "optB88-vdW": -1.2, "HSE06-D3(BJ)": -0.95, "spread": "0.25 eV (22%)"}, "vibrations": "calculated", "desorption": {"log10_prefactor_per_second_at_400_C": 17.2, "log10_rate_constant_per_second": {"r²SCAN+rVV10": [7.4, 9.6, 11.0], "rev-vdW-DF2": [8.7, 10.7, 11.8], "optB88-vdW": [6.8, 9.2, 10.6], "HSE06-D3(BJ)": [9.3, 11.1, 12.2], "spread": [2.5, 1.9, 1.6]}}}, "fastest_reaction_by_r²SCAN+rVV10_at_400_C": {"equation": "O–H* + MoCl₅ → O–MoCl₄* + HCl, with that O pulled off the face", "doubts": ["Some of these results are doubtful; see the notes after them."], "sort": "exchange of its Cl with the face's O–H", "lengths_at_its_top_Å": {"O–H, parting": 2.06, "H–Cl, forming": 1.31, "Mo–O, forming": 1.81}, "reaction_energy_with_the_by_product_in_the_gas_eV": {"r²SCAN+rVV10": -0.78, "rev-vdW-DF2": -0.79, "optB88-vdW": -0.9}, "vibrations": "calculated and estimated", "log10_prefactor_per_second_at_400_C": 13.0, "notes_on_the_results": {"doubts": ["A constrained structure stands in for its transition state, so its rate is rough."]}}, "other_reactions": [{"equation": "MoCl₅ → MoCl₄* + Cl*", "doubts": ["Some of these results are doubtful; see the notes after them."], "r²SCAN+rVV10": {"reaction_energy_eV": -1.24}, "notes_on_the_results": {"doubts": ["Its top is a constrained structure, and no saddle.", "At 400 °C its product mostly falls back.", "Its reaction energy is that of a lower form of the product, to which no way was calculated."]}}], "notes_on_the_results": {"doubts": ["D3's coefficients for Mo switch near these structures, by a step of about 0.18 eV for each such atom, so HSE06-D3(BJ)'s values are less sure."]}}, "SiO₂": {"cell": "1.45 nm², 101 atoms before the gas, 1×1 k-points and 540 eV", "whole_molecule": {"held_by": "1 bond between its Mo and the face's O and 1 hydrogen bond between its Cl and the face's H", "shortest_distances_Å": {"its Mo to the face's O": 2.28, "its Cl to the face's H": 2.11}, "bader_charge_of_the_bound_molecule_e": -0.04, "binding_energy_eV": {"r²SCAN+rVV10": -1.08, "rev-vdW-DF2": -0.9, "optB88-vdW": -1.18, "HSE06-D3(BJ)": -1.15, "spread": "0.28 eV (26%)"}, "vibrations": "calculated", "desorption": {"log10_prefactor_per_second_at_400_C": 17.6, "log10_rate_constant_per_second": {"r²SCAN+rVV10": [8.3, 10.4, 11.7], "rev-vdW-DF2": [10.0, 11.7, 12.8], "optB88-vdW": [7.4, 9.7, 11.1], "HSE06-D3(BJ)": [7.6, 9.9, 11.3], "spread": [2.6, 2.0]}}}, "fastest_reaction_by_r²SCAN+rVV10_at_400_C": {"equation": "O–H* + MoCl₅ → O–MoCl₄* + HCl", "doubts": ["Some of these results are doubtful; see the notes after them."], "sort": "exchange of its Cl with the face's O–H", "lengths_at_its_top_Å": {"O–H, parting": 1.83, "H–Cl, forming": 1.31, "Mo–O, forming": 1.96}, "reaction_energy_with_the_by_product_in_the_gas_eV": {"r²SCAN+rVV10": -0.2, "rev-vdW-DF2": -0.15, "optB88-vdW": -0.4, "HSE06-D3(BJ)": -0.35, "spread": "0.25 eV (125%)"}, "the_same_with_the_product_settled_to_a_lower_form_which_the_rates_do_not_use_eV": {"r²SCAN+rVV10": -0.67, "rev-vdW-DF2": -0.5, "optB88-vdW": -0.65, "HSE06-D3(BJ)": -0.72, "spread": "0.22 eV (33%)"}, "desorption_barrier_of_the_by_product_eV": {"r²SCAN+rVV10": 0.34, "rev-vdW-DF2": 0.31, "optB88-vdW": 0.4, "HSE06-D3(BJ)": 0.37, "spread": "0.09 eV (26%)"}, "vibrations": "calculated", "log10_prefactor_per_second_at_400_C": 13.3, "notes_on_the_results": {"doubts": ["Another proposed path, which might be lower, came to nothing in DFT."]}}, "other_reactions": [{"equation": "MoCl₅ → MoCl₄* + Cl*", "no_result": "DFT followed it, but its top, its product or its rate was unsound, so its values are left out. As calculated it wasn't clearly faster than those that are given, though it might be."}]}}, "inhibitor_on_the_clean_surfaces": {"oxidised Mo": {"doubts": ["Some of these results are doubtful; see the notes after them."], "whole_molecule": {"held_by": "its charge, as an ion, with 3 hydrogen bonds between its H and the face's O", "shortest_distances_Å": {"its H to the face's O": 1.95}, "bader_charge_of_the_bound_molecule_e": 0.94, "binding_energy_eV": {"r²SCAN+rVV10": -1.13, "rev-vdW-DF2": -0.85, "optB88-vdW": -1.13, "HSE06-D3(BJ)": -1.36, "spread": "0.51 eV (45%)"}, "vibrations": "calculated", "desorption": {"log10_prefactor_per_second_at_400_C": 16.3, "log10_rate_constant_per_second": {"r²SCAN+rVV10": [6.7, 8.9, 10.2], "rev-vdW-DF2": [9.4, 11.0, 11.9], "optB88-vdW": [6.7, 8.9, 10.2], "HSE06-D3(BJ)": [4.5, 7.2, 8.8], "spread": [4.9, 3.8, 3.1]}}}, "fastest_reaction_by_r²SCAN+rVV10_at_400_C": {"equation": "OH* + aniline → NHPh* + H₂O", "sort": "condensation of its N–H with the face's O–H group", "lengths_at_its_top_Å": {"N–H, parting": 1.33, "H–O, forming": 1.17, "Mo–N, forming": 2.19}, "vibrations": "calculated and estimated", "log10_prefactor_per_second_at_400_C": 11.9}, "other_reactions": [{"equation": "aniline → C₆H₇N(H)*, with what it took from the face in brackets", "r²SCAN+rVV10": {"reaction_energy_eV": -1.18}, "notes_on_the_results": {"doubts": ["No barrier was found.", "At 400 °C its product mostly falls back."]}}, {"equation": "aniline → NHPh* + H*, by N–H scission", "doubts": ["Some of these results are doubtful; see the notes after them."], "r²SCAN+rVV10": {"reaction_energy_eV": -0.55}, "notes_on_the_results": {"doubts": ["At 400 °C its product mostly falls back.", "The total spin changes on its way, and that crossing wasn't calculated."]}}], "notes_on_the_results": {"doubts": ["In r²SCAN+rVV10 both the bound molecule and the face have gained spin, so an electron has probably moved between them, and the binding includes that.", "The bound molecule is an ion, with a Bader charge of +0.9 e and no bond to the face.", "D3's coefficients for Mo switch near these structures, by a step of about 0.18 eV for each such atom, so HSE06-D3(BJ)'s values are less sure."]}}, "SiO₂": {"cell": "1.45 nm², 101 atoms before the gas, 1×1 k-points and 540 eV", "whole_molecule": {"held_by": "1 hydrogen bond between its N and the face's H", "shortest_distances_Å": {"its N to the face's H": 1.73}, "bader_charge_of_the_bound_molecule_e": 0.11, "binding_energy_eV": {"r²SCAN+rVV10": -1.13, "rev-vdW-DF2": -1.03, "optB88-vdW": -1.3, "HSE06-D3(BJ)": -1.16, "ωB97M-V": -1.17, "spread": "0.27 eV (24%)"}, "vibrations": "calculated", "desorption": {"log10_prefactor_per_second_at_400_C": 17.1, "log10_rate_constant_per_second": {"r²SCAN+rVV10": [7.5, 9.6, 11.0], "rev-vdW-DF2": [8.5, 10.4, 11.6], "optB88-vdW": [5.8, 8.4, 9.9], "HSE06-D3(BJ)": [7.2, 9.4, 10.8], "ωB97M-V": [7.1, 9.4, 10.8], "spread": [2.7, 2.0]}}}, "fastest_reaction_by_r²SCAN+rVV10_at_400_C": {"equation": "OH* + aniline → NHPh* + H₂O", "doubts": ["Some of these results are doubtful; see the notes after them."], "sort": "condensation of its N–H with the face's O–H group", "lengths_at_its_top_Å": {"N–H, parting": 1.34, "O–H, parting": 1.34, "Si–N, forming": 1.85, "H–O, forming": 1.18}, "desorption_barrier_of_the_by_product_eV": {"r²SCAN+rVV10": 0.5, "rev-vdW-DF2": 0.38, "optB88-vdW": 0.46, "HSE06-D3(BJ)": 0.39, "ωB97M-V": 0.47, "spread": "0.12 eV (24%)"}, "vibrations": "calculated", "log10_prefactor_per_second_at_400_C": 11.8, "notes_on_the_results": {"doubts": ["An approximate top stands in for its transition state, so its rate is rough.", "Its top is a saddle that a separate search of ours found, and wasn't converged again here."]}}, "other_reactions": [{"equation": "aniline → NHPh* + H*, by N–H scission, opening one of the face's Si–O bonds", "r²SCAN+rVV10": {"reaction_energy_eV": -0.46}, "notes_on_the_results": {"doubts": ["At 400 °C its product mostly falls back."]}}]}}, "inhibitor_layers": {"oxidised Mo": {"form": "a layer of C₆H₆N from aniline, held by N–Mo bonds, in place of some of the face's OH (aniline + OH* → C₆H₆N* + H₂O)", "doubts": ["Some of these results are doubtful; see the notes after them."], "molecules_in_the_cell": 4, "molecules_per_nm2": 2.7, "height_Å": 3.8, "bonds_to_the_face": {"N–Mo": {"for_each_molecule": 1.2, "mean_Å": 2.06}}, "hydrogen_bonds": {"its N–H to the face's O": {"for_each_molecule": 0.5, "mean_Å": 2.07}}, "share_of_the_face_hidden_from_above": 0.7, "widest_opening_from_above_Å": 3.8, "widest_opening_with_one_missing_Å": 5.6, "face's_protons_left_in_the_cell": {"O–H": 2}, "energy_of_adding_the_first_eV": {"r²SCAN+rVV10": -0.11, "rev-vdW-DF2": -0.1, "optB88-vdW": -0.19, "HSE06-D3(BJ)": -0.26, "spread": "0.16 eV (145%)"}, "loss_by_heat": {"equation": "C₆H₆N* + H* → aniline", "doubts": ["The step C₆H₆N* + H* → aniline uses up a cell's 2 remaining acidic H, so by itself it can take at most 2 of its 4 molecules, and only thins the layer.", "Some of these results are doubtful; see the notes after them."], "reaction_energy_with_the_by_product_in_the_gas_eV": {"r²SCAN+rVV10": 0.67, "rev-vdW-DF2": 0.75, "optB88-vdW": 0.93, "HSE06-D3(BJ)": 0.5, "spread": "0.43 eV (64%)"}, "vibrations": "calculated and estimated", "log10_rate_per_molecule_per_second": {"r²SCAN+rVV10": [6.9, 8.4, 9.3], "rev-vdW-DF2": [7.8, 9.0, 9.9], "optB88-vdW": [7.2, 8.6, 9.5], "HSE06-D3(BJ)": [4.6, 6.6, 7.9], "spread": [3.2, 2.4, 2.0]}, "notes_on_the_results": {"doubts": ["A constrained structure stands in for its transition state, so its rate is rough.", "D3's coefficients for Mo switch near these structures, by a step of about 0.18 eV for each such atom, so HSE06-D3(BJ)'s values are less sure."]}}, "loss_by_H₂": {"equation": "C₆H₆N* + H₂ → aniline + H*", "doubts": ["Some of these results are doubtful; see the notes after them."], "reaction_energy_with_the_by_product_in_the_gas_eV": {"r²SCAN+rVV10": 1.18, "rev-vdW-DF2": 1.18, "optB88-vdW": 1.42, "HSE06-D3(BJ)": 1.04, "spread": "0.38 eV (32%)"}, "vibrations": "calculated", "log10_rate_per_molecule_per_second": {"r²SCAN+rVV10": [-13.9, -10.0, -7.5], "rev-vdW-DF2": [-13.9, -10.0, -7.5], "optB88-vdW": [-14.1, -10.1, -7.6], "HSE06-D3(BJ)": [-15.5, -11.2, -8.5], "spread": [1.6, 1.2, 1.0]}, "notes_on_the_results": {"doubts": ["Another proposed path, which might be lower, came to nothing in DFT.", "D3's coefficients for Mo switch near these structures, by a step of about 0.18 eV for each such atom, so HSE06-D3(BJ)'s values are less sure."]}}, "notes_on_the_results": {"doubts": ["By r²SCAN+rVV10 this form wouldn't be taken up in 100 s at 100 Pa and then stay for a second, between 100 and 300 °C, so the layer may not form.", "D3's coefficients for Mo switch near these structures, by a step of about 0.18 eV for each such atom, so HSE06-D3(BJ)'s values are less sure."]}}, "SiO₂": {"form": "a layer of C₆H₆N from aniline, held by N–Si bonds, in place of some of the face's OH (aniline + OH* → C₆H₆N* + H₂O)", "molecules_in_the_cell": 5, "molecules_per_nm2": 3.4, "height_Å": 3.9, "hydrogen_bonds": {"the face's O–H to its N": {"for_each_molecule": 0.2, "mean_Å": 1.78}, "its N–H to the face's O": {"for_each_molecule": 0.2, "mean_Å": 2.17}}, "share_of_the_face_hidden_from_above": 0.81, "widest_opening_from_above_Å": 3.2, "widest_opening_with_one_missing_Å": 4.3, "energy_of_adding_the_first_eV": {"r²SCAN+rVV10": 0.11, "rev-vdW-DF2": 0.12, "optB88-vdW": -0.07, "HSE06-D3(BJ)": -0.05, "ωB97M-V": 0.0, "spread": "0.19 eV (173%)"}, "notes_on_the_results": {"doubts": ["By r²SCAN+rVV10 this form wouldn't be taken up in 100 s at 100 Pa and then stay for a second, between 100 and 300 °C, so the layer may not form.", "At 200 °C, with the inhibitor at 100 Pa and what it gives off at 0.1 Pa, this layer's free energy is about 0.4 eV a cell above that of a layer of 1 molecule, by r²SCAN+rVV10 and a lone molecule's thermal terms. So it would fill only with more of the inhibitor, or less of that gas."]}}}, "precursor_on_a_full_layer": {"oxidised Mo": {"note": "These take the layer as given, though r²SCAN+rVV10 doesn't show it to stay at 250 or 400 or 550 °C.", "doubts": ["Some of these results are doubtful; see the notes after them."], "whole_molecule": {"held_by": "bonding of its Mo to the face's O", "shortest_distances_Å": {"its Mo to the face's O": 2.06}, "height_of_its_Mo_above_the_undisturbed_layer's_highest_heavy_atom_Å": -1.6, "bader_charge_of_the_bound_molecule_e": -0.13, "binding_energy_eV": {"r²SCAN+rVV10": -1.17, "rev-vdW-DF2": -1.04, "optB88-vdW": -1.33, "HSE06-D3(BJ)": -1.25, "spread": "0.29 eV (25%)"}, "vibrations": "estimated", "desorption": {"log10_prefactor_per_second_at_400_C": 17.4, "log10_rate_constant_per_second": {"r²SCAN+rVV10": [7.5, 9.7, 11.1], "rev-vdW-DF2": [8.7, 10.7, 11.9], "optB88-vdW": [5.9, 8.5, 10.1], "HSE06-D3(BJ)": [6.7, 9.1, 10.6], "spread": [2.8, 2.2, 1.8]}}}, "notes_on_the_results": {"doubts": ["D3's coefficients for Mo switch near these structures, by a step of about 0.18 eV for each such atom, so HSE06-D3(BJ)'s values are less sure."]}}, "SiO₂": "It wasn't calculated, since this layer isn't shown to stay at any of these temperatures, by any of the methods."}, "precursor_on_a_layer_with_one_molecule_missing": {"oxidised Mo": {"note": "These take the layer as given, though r²SCAN+rVV10 doesn't show it to stay at 250 or 400 or 550 °C.", "doubts": ["Some of these results are doubtful; see the notes after them."], "whole_molecule": {"held_by": "bonding of its Mo to the face's O, bonding of its Cl to the face's Mo, hydrogen bonding of its Cl to the face's H and hydrogen bonding of its Cl to an inhibitor's H", "shortest_distances_Å": {"its Cl to the face's H": 2.38, "its Cl to the face's Mo": 2.66, "its Mo to the face's O": 1.85}, "height_of_its_Mo_above_the_undisturbed_layer's_highest_heavy_atom_Å": -0.9, "bader_charge_of_the_bound_molecule_e": -0.38, "binding_energy_eV": {"r²SCAN+rVV10": -1.87, "rev-vdW-DF2": -1.66, "optB88-vdW": -1.9, "HSE06-D3(BJ)": -1.88, "spread": "0.24 eV (13%)"}, "vibrations": "estimated", "desorption": {"log10_prefactor_per_second_at_400_C": 17.4, "log10_rate_constant_per_second": {"r²SCAN+rVV10": [0.7, 4.5, 6.8], "rev-vdW-DF2": [2.7, 6.0, 8.1], "optB88-vdW": [0.4, 4.2, 6.6], "HSE06-D3(BJ)": [0.6, 4.4, 6.7], "spread": [2.3, 1.8, 1.5]}}}, "notes_on_the_results": {"doubts": ["D3's coefficients for Mo switch near these structures, by a step of about 0.18 eV for each such atom, so HSE06-D3(BJ)'s values are less sure."]}}, "SiO₂": "It wasn't calculated, since this layer isn't shown to stay at any of these temperatures, by any of the methods."}, "comparison": {"about": "These are calculated steps on ideal slabs, and no forecast of whether or where a film grows, even where the methods agree. A rule that we built on such steps called 22 of 50 published cases of selective deposition rightly (44%), where always saying “no selectivity” gets 25. What follows comes from the same states as the rates above. The precursor's uptake is how often an empty site gains it for at least a second. Where the bound molecule stays that long, every collision is assumed to count, less any that a calculated saddle before that state turns back. Otherwise it's the collisions times the chance of its likeliest reaction that leaves its central atom there. It has a range where a product can fall back or carry that atom off, or where the whole molecule, if it ignored its neighbours, would fill most sites but leaves within a second, as the further step that uses that state up takes a second or no time. Where r²SCAN+rVV10 has a by-product leave within that second, its calculated exit is the further step, and gives no range. By our own criterion the inhibitor stays where a lone molecule takes the layer's form within 100 s at 100 Pa, and then can't return to the gas within a second. A form that loses an H to a metal, or an acidic one to a bare metallic nitride's N or a metal's adsorbed O (whose hop to the metal is assumed), stays instead unless it's over 0.2 eV uphill in free energy, with that H adsorbed or gone as H₂ at 0.1 Pa, and always where we lack the H's energy. The layer is then taken to be complete, unless heat removes one of its molecules, or takes one over the top of a scission on a metal (other than a β hydrogen's), within a second, which may only thin it, and the precursor then has no rate. Nor has it where a form that wouldn't last crosses such a top, or loses one of two fragments other than H, sooner than it returns to the gas. Otherwise, where no form stays the surface is taken to be clean, though a few molecules may still break there, and where only another form does, whose layer wasn't calculated, the precursor has no rate. A layer is full by our own cut-off on what a further molecule gains, and a missing molecule's site is as it was before the inhibitor came. Further bonds, cross-links and reactions of a molecule's leftover ligands are left out, and only a few sorts of loss were searched. A form that has given off a by-product is assumed not to return, though on a hydroxylated oxide it might, by taking a neighbouring OH's proton.", "the_inhibitor's_fate": {"oxidised Mo": {"r²SCAN+rVV10": ["reacts too slowly to stay", "reacts too slowly to stay", "is thinned by heat"], "rev-vdW-DF2": ["reacts too slowly to stay", "reacts too slowly to stay", "is thinned by heat"], "optB88-vdW": ["reacts too slowly to stay", "is thinned by heat", "is thinned by heat"], "HSE06-D3(BJ)": ["reacts too slowly to stay", "reacts too slowly to stay", "is thinned by heat"]}, "SiO₂": {"r²SCAN+rVV10": ["reacts too slowly to stay", "reacts too slowly to stay", "reacts too slowly to stay"], "rev-vdW-DF2": ["reacts too slowly to stay", "reacts too slowly to stay", "reacts too slowly to stay"], "optB88-vdW": ["reacts too slowly to stay", "reacts too slowly to stay", "reacts too slowly to stay"], "HSE06-D3(BJ)": ["reacts too slowly to stay", "reacts too slowly to stay", "reacts too slowly to stay"], "ωB97M-V": ["reacts too slowly to stay", "reacts too slowly to stay", "reacts too slowly to stay"]}}, "log10_of_the_precursor's_uptake_on_oxidised Mo_over_that_on_SiO₂": {"without the inhibitor": {"r²SCAN+rVV10": ["-1.7 to 1.0", "-1.3 to 1.5", "-1.0 to 1.5"], "rev-vdW-DF2": ["-1.5 to 1.9", "-1.1 to 2.2", "-0.9 to 2.0"], "optB88-vdW": ["-1.3 to 0.0", "-1.6 to 0.4", "-1.4 to 0.7"], "HSE06-D3(BJ)": ["-4.1 to -1.7", "-3.3 to -1.5", "-2.7 to -1.2"], "spread": [3.6, 3.7, 3.2]}}, "at_400_C": {"the inhibitor": "By r²SCAN+rVV10, on oxidised Mo the inhibitor reacts too slowly to stay, and on SiO₂ it reacts too slowly to stay. On oxidised Mo the inhibitor would react in about 10^2.2 s, so a longer dose or a slightly lower barrier would leave some of it. On SiO₂ the inhibitor would react in about 10^3.9 s, so a longer dose or a slightly lower barrier would leave some of it. On SiO₂ the inhibitor's own barrier is rough, as its top is no saddle. By optB88-vdW, on oxidised Mo it is thinned by heat.", "without the inhibitor": "By r²SCAN+rVV10, on oxidised Mo the precursor is taken up by reacting (O–H* + MoCl₅ → O–MoCl₄* + HCl, with that O pulled off the face), at very roughly 10^1 s⁻¹, or at very roughly 10^4 s⁻¹ if the product of another path (MoCl₅ → MoCl₄* + Cl*), which can fall back, is used up at once. On oxidised Mo the top is no saddle, so the rate is rough. On SiO₂ the precursor is taken up by reacting (O–H* + MoCl₅ → O–MoCl₄* + HCl), at about 10^2 s⁻¹. On SiO₂ that reaction may have an easier way than the one that is given, so the rate may be too low. Its calculated uptake is left undecided between the two by r²SCAN+rVV10, rev-vdW-DF2 and optB88-vdW, but at least tenfold faster on SiO₂ by HSE06-D3(BJ). It's over 1 s⁻¹ on both by r²SCAN+rVV10, rev-vdW-DF2 and optB88-vdW."}}, "run_times": {"about": "Measured hours of all the calculations that this pair draws on, most of which other records share. A card is a GPU.", "programs": ["dft", "dft", "PET-MAD-S 1.6.0", "simple-dftd3 1.7"], "r²SCAN+rVV10": {"core_hours": 2065.86}, "rev-vdW-DF2": {"core_hours": 53.86}, "optB88-vdW": {"core_hours": 41.36}, "HSE06-D3(BJ)": {"core_hours": 183.08, "card_hours": 0.25}, "ωB97M-V": {"core_hours": 18.25, "card_hours": 0.17}, "searches, and other runs": {"core_hours": 414.77, "card_hours": 0.38}}}